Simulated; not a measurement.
{"formula": "Pt3In7", "space_group": "Im-3m", "property": "optical response and colour of a metal", "method": {"name": "r²SCAN", "program": "dft", "known_error": "In our tests on 21 metals, its reflectance near 633 nm missed the measured one by 4 percentage points in the median, but by 19 to 28 in copper, TiN and AuAl₂, and in an earlier test by 38 in VN."}, "notes": ["The spectrum is that of independent particles, without local fields or spin–orbit coupling. The free electrons' damping isn't calculated, but taken as 0.1 eV. The transitions between bands are smeared by 0.1 eV, and their lifetimes, which would smooth peaks and dips, are left out.", "A reflectance is a flat surface's at normal incidence, and the colour is that of its mirror reflection in daylight. They and ε are means over polarisations. The film is free-standing and has that mean ε, and the sunlight is AM1.5G. The sphere is far smaller than the wavelength, and a value for a range is a mean over photon energy.", "The lowest plasmon is taken as the first energy at which ε₁ rises through zero with an ε₂ under 2, or under 5 if that zero is sharp. The strongest peak of energy loss can lie far higher. Over 8 eV ε₁ often grazes zero, so the plasmon can be many eV wide, and another zero could have counted. Its energy hasn't been tested against measurement."], "values": {"unscreened_plasma_energy_of_free_electrons_eV": 4.68, "lowest_plasmon_eV": 12.49, "interband_onset_eV": null, "reflectance_percent": {"450 nm": 57, "550 nm": 60, "633 nm": 58, "650 nm": 59}, "permittivity_at_633_nm": {"ε1": -1.2, "ε2": 25}, "interband_ε2": {"0.5 eV": 30, "0.75 eV": 31, "1 eV": 31, "1.25 eV": 33, "1.5 eV": 28, "2 eV": 25, "3 eV": 16, "5 eV": 6.1}, "plasmonic_quality_−ε1/ε2_at_633_nm": 0.05, "colour_CIELAB": {"L*": 82, "a*": -1, "b*": 2, "C*": 2}, "sunlight_absorbed_by_an_opaque_piece_percent": 39, "daylight_through_a_10_nm_film_percent": 18, "absorption_of_a_small_sphere_in_water_um2_per_um3": {"400 to 700 nm": 13, "700 to 1350 nm": 4.6}, "mean_interband_ε2_from_800_to_2500_nm": 31}, "structure": {"cell": {"a": 9.506}, "sites": [["Pt", "12e", 0.3455, 0, 0], ["In", "12d", 0.25, 0, 0.5], ["In", "16f", 0.1626, 0.1626, 0.1626]], "relaxed_in": "r²SCAN", "starting_structure": "a measured one from the Crystallography Open Database"}, "ground_state": {"method": "r²SCAN", "program": "dft", "energy_above_hull_meV_per_atom": 11, "magnetic_order": "none"}, "notes_on_the_results": {"notes": ["The mean ε₁ first rises through zero at 0.99 eV, but with an ε₂ of 33 that is too damped to count as a plasmon. The lowest zero that is sharp, or has little loss, is the plasmon at 12.49 eV.", "The mean ε₂ of the transitions between bands is already over 1 at 0.3 eV, the lowest energy that is looked at, so no onset is given. A clear window, in which it stays under 1 just above the plasmon, is looked for only where the plasmon lies under 5 eV.", "The absorption of a small sphere of it in water has no strong, clear peak between 0.5 and 5 eV, but rises to 87 μm² per μm³ by 5 eV. The sphere's plasmon needs ε₁ near −3.5 and a small ε₂."]}, "run_times": {"this_property": ["r²SCAN single point with independent-particle optics (20 atoms, 6×6×6 k-mesh, 152 empty bands): 33 min on 4 vCPUs (AMD EPYC)."]}}